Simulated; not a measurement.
{"formula": "Hf3NiRhAuAl3", "space_group": "P-6", "property": "Bader charges", "method": {"name": "r²SCAN, with Bader's analysis of the density", "program": "our DFT code", "known_error": "In our tests on over 100 crystals, our DFT code's and VASP's mean charges of an element differed by 0.01 e in the median, and by about 0.3 e at most, in perchlorates, where our DFT code's match a calculation with all the electrons."}, "notes": ["A Bader charge is not an oxidation state: in a salt it's usually smaller, and in an alloy it also counts how the atoms share the space.", "Our own script averages the atoms' charges, and gives any maximum of the density on a bond between two like atoms of a non-metal or metalloid to those atoms.", "Electrons between the atoms, as in an electride, count as an atom's unless the density has a maximum there.", "The values leave out spin–orbit coupling."], "structure": {"cell": {"a": 7.097, "c": 3.472}, "sites": [["Hf", "3j", 0.017, 0.4037, 0], ["Ni", "1a", 0, 0, 0], ["Rh", "1d", "1/3", "2/3", 0.5], ["Au", "1f", "2/3", "1/3", 0.5], ["Al", "3k", 0.246, 0.2424, 0.5]], "relaxed_in": "r²SCAN", "starting_structure": "a calculated one from the Open Quantum Materials Database"}, "values": {"mean_charges_e": {"Hf": 1.63, "Ni": -3.15, "Rh": -2.71, "Au": -2.64, "Al": 1.2}, "mean_basin_volumes_Å3": {"Hf": 14.0, "Ni": 24.8, "Rh": 25.7, "Au": 28.7, "Al": 10.0}}, "ground_state": {"method": "r²SCAN", "program": "our DFT code", "energy_above_hull_meV_per_atom": 1, "magnetic_order": "none"}, "run_times": {"this_property": ["Our DFT code, r²SCAN single point with Bader charges (9 atoms, 686 k-points): 49 s on 4 vCPUs (AMD EPYC)."]}}